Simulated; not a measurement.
{"fragment": "SiH4", "formula": "SiH4", "covered_by": "Cl*, 8 in the cell, or 6.9 a nm²", "face": "NiSi(111)", "about": "Part of a network of reactions for the thermal atomic layer deposition of NiSi on itself. The slab was cut from the crystal at rev-vdW-DF2's lattice (a = 5.156, b = 3.364, c = 5.600 Å), and is 8.2 Å thick, with its lowest 57% of atoms held and Ni and Si outermost. In rev-vdW-DF2 it had the lowest surface energy, by only 1 to 3%, of 39 endings of 9 low-index faces that aren't polar, each in its smallest cell, at chemical potentials midway between those of the film's equilibria with its two neighbouring solids. In rev-vdW-DF2's tests of this slab with Cl, CO and an adatom, a finer k-mesh than the energies' moved an energy of adsorption by up to 0.01 eV (0.8%), a wider cell (where the site was the same) by 0.009 eV (0.7%), and more held layers by 0.03 eV (2.3%), where the percentages are of those energies' mean size.", "method": "Plane-wave PAW DFT in our DFT code. rev-vdW-DF2 made the structures and vibrations, from starts that learned potentials proposed, and r²SCAN+rVV10, optB88-vdW and RPBE are single points on those structures. optB88-vdW is close kin to rev-vdW-DF2, so their agreement shows little. RPBE has no dispersion, so it binds large fragments too weakly, to the slab and to each other. A star marks what is adsorbed. Energies are electronic, with no zero-point energy unless they say so. PET-MAD ran with D3 dispersion. The slab is Ni42Si48, with its lowest 51 atoms held, in a cell of 1.16 nm² by 25 Å, with a dipole correction. Its k-mesh is 2×2 shifted for structures and 3×3 shifted for energies, which are extrapolated from a Gaussian smearing of 0.2 eV. Each energy had a search for lower electronic states. rev-vdW-DF2's also tested for a magnet, and the other methods have spin only where it found one. In a bond or a structure the slab's atoms are marked (s) and the layer's (l), and z is from the slab's highest atom under the layer alone. Atoms count as bonded within 1.22 times the sum of their covalent radii plus 0.1 Å, and hollows of different stacking aren't told apart. Wavenumbers are with the slab held still, so by the reduced mass the stretch of a bond to one of its atoms is too low, by up to about half where that atom is much the lighter. The layer is held still too, so the stretch of a heavy atom's bond to one of its light atoms can be several times too low. The layer's copies are spectators, and whatever the equation names is added to them. Every structure has that same count, which stay whole on the slab but are arranged anew, and its energy is taken against the layer alone, as its own search arranged it, which needn't be the lowest way. What is added can squeeze the spectators into the rest of a small cell, which can cost more than on a wide face at this coverage. Only a metal atom that is added, bare or in a complex, may bond to spectators, and not if one of its ligands is their like. Any other bond to one counts as another species, and so as another step. Whether such a layer would form, or last at a process's temperature, isn't tested here.", "the_layer_alone_in_rev-vdW-DF2": {"copies_by_their_bonds": {"Cl to 1 Si": 6, "Cl to 1 Ni and 1 Si": 2}}, "known_errors": ["Against 9 binding energies of H, O and small molecules on Ru, Rh and Ir, derived from measurements, the mean absolute error was 0.33 eV (29% of the mean size) in rev-vdW-DF2, 0.49 (43%) in r²SCAN+rVV10, 0.33 (29%) in optB88-vdW and 0.29 (25%) in RPBE. In rev-vdW-DF2, all of them were too strong. RPBE's error is mostly that of NH₃ and two alkanes, which it binds too weakly or not at all. In rev-vdW-DF2, 7 differences between them of over 0.2 eV (0.61 on average) were 25% off, and 100% had the right sign. So rev-vdW-DF2 missed our pass mark (0.2 eV and 25%, with differences under 50% off and 85% right in sign). Trends between faces are barely tested. No measured case had a halogen, a precursor or a large ligand, or was on Mo or a compound.", "That check is of clean faces. Among spectators only two values were checked, water's binding among O on Ru and CO's barrier to burning among O on Rh (with 0.44 of a layer, against the measured 0.5), and the mean absolute error was 0.18 eV (20% of the mean size) in rev-vdW-DF2, 0.33 (37%) in r²SCAN+rVV10, 0.18 (21%) in optB88-vdW and 0.27 (30%) in RPBE. These are too few for a pass.", "A lower arrangement may exist. A fragment that is no step's reactant has seldom had such a start.", "Of 161 random states and tops on covered faces, a search twice as long from another seed found one lower by over 0.1 eV for 29 (18%), by 1.12 eV at most, and only a higher one for 25. It found one for 1 of the 2 that had none.", "In 14 random cases with no spin in the narrower cells, VASP's r²SCAN+rVV10 gave the saddles' heights over their two ends within 0.008 eV of this program's on average (1.0% of their mean size), and 0.04 eV at worst."], "search": "The learned potential PET-MAD relaxed 56 starts, and then 32 changes to the lowest. The starts brought the free molecule down onto the layer or into a hole in it, or took its poses from the clean face, so a lower form may lie behind a barrier. Another learned potential relaxed the lowest again. DFT relaxed 5 of the proposed structures.", "reaction": "SiH4(g) → SiH4*", "its_energy_eV": {"covered": {"rev-vdW-DF2": -0.29, "r²SCAN+rVV10": -0.36, "optB88-vdW": -0.3, "RPBE": 0.53, "range": "0.89 eV, 241% of their mean size (0.07 eV without RPBE)", "signs": "differ, but only by RPBE's"}, "clean": {"rev-vdW-DF2": -0.27, "r²SCAN+rVV10": -0.28, "optB88-vdW": -0.31, "RPBE": 0.13}}, "rise_from_the_clean_face_eV": {"rev-vdW-DF2": -0.02, "r²SCAN+rVV10": -0.07, "optB88-vdW": 0.01, "RPBE": 0.39, "range": "0.46 eV, 376% of their mean size (0.08 eV without RPBE)", "signs": "differ, but only by RPBE's"}, "in_rev-vdW-DF2": {"bonded": "Si to 1 Ni; H to 1 Ni", "bonded_on_the_clean_face": "no bond to the slab", "bonds_to_the_slab_Å": {"Si1–Ni(s)": [2.84], "H3–Ni(s)": [1.65]}, "own_bonds_Å": {"Si1–H2": 1.49, "Si1–H3": 1.56, "Si1–H4": 1.48, "Si1–H5": 1.48}, "bader_charge_e": 0.11, "bader_charges_e": {"Si1": 2.59, "H2": -0.62, "H3": -0.58, "H4": -0.64, "H5": -0.64}, "work_function_eV": {"the_layer_alone": 5.57, "with_it": 5.26}, "wavenumbers_cm-1": "63 98 135 230 384 487 747 835 893 909 1179 1823 2172 2205 2229", "to_the_nearest_spectators_Å": ["H3–Cl(l) 2.68", "H4–Cl(l) 2.71", "H5–Cl(l) 2.96"], "structure_Å": "Si1 0.00 0.00 2.58; H2 -0.86 0.22 3.77; H3 -1.10 -0.01 1.47; H4 0.62 -1.35 2.60; H5 1.00 1.08 2.40; Ni(s) -0.81 0.12 -0.14; Cl(l) -3.65 -0.70 1.92; Cl(l) 1.76 -3.67 1.79; Cl(l) 3.57 2.48 1.96"}, "notes": ["SiH4* is bound differently on the clean face (no bond to the slab), so the two faces' values are of unlike states."], "run_times": ["a search for a fragment's layers with the learned potential PET-MAD (106 atoms): 2,197 s on 16 vCPUs (AMD EPYC).", "anneals by molecular dynamics, and relaxations with a learned potential, and not DFT (98 atoms): 112 s on one shared H100.", "relaxations with a learned potential, and not DFT, 2 runs (98 to 103 atoms): 1 to 2 s each on one shared H100.", "rev-vdW-DF2 relaxation of a slab in our DFT code, 10 runs (98 to 103 atoms): 62 to 365 s each on 16 vCPUs (AMD EPYC, Intel Xeon).", "rev-vdW-DF2 single point on a slab in our DFT code, with a search for lower electronic states, 4 runs (98 to 103 atoms): 60 to 474 s each on 16 vCPUs (AMD EPYC, Intel Xeon).", "a search for a fragment's poses with the learned potential PET-MAD (95 atoms): 354 s on 16 vCPUs (AMD EPYC).", "a search for a fragment's poses among spectators with the learned potential PET-MAD (103 atoms): 374 s on 16 vCPUs (AMD EPYC).", "r²SCAN+rVV10 single point on a slab in our DFT code, with a search for lower electronic states, 2 runs (98 to 103 atoms): 278 s each on 16 vCPUs (AMD EPYC, Intel Xeon).", "optB88-vdW single point on a slab in our DFT code, with a search for lower electronic states, 2 runs (98 to 103 atoms): 86 to 170 s each on 16 vCPUs (AMD EPYC, Intel Xeon).", "RPBE single point on a slab in our DFT code, with a search for lower electronic states, 2 runs (98 to 103 atoms): 49 to 53 s each on 16 vCPUs (AMD EPYC).", "rev-vdW-DF2 force constants of an adsorbate by finite differences in our DFT code (103 atoms): 342 s on 16 vCPUs (AMD EPYC)."]}